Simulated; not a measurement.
{"formula": "AgVO3", "space_group": "Cm", "property": "Bader charges", "method": {"name": "r²SCAN, with Bader's analysis of the density", "program": "our DFT code", "known_error": "In our tests on over 100 crystals, our DFT code's and VASP's mean charges of an element differed by 0.01 e in the median, and by about 0.3 e at most, in perchlorates, where our DFT code's match a calculation with all the electrons."}, "notes": ["Sites are numbered by element in the order of the structure's list, and are given only where an element's atoms differ by 0.05 e or more.", "A Bader charge is not an oxidation state: in a salt it's usually smaller, and in an alloy it also counts how the atoms share the space.", "Our own script averages the atoms' charges, and gives any maximum of the density on a bond between two like atoms of a non-metal or metalloid to those atoms.", "The remaining notes are on the crystal's structure and ground state.", "r²SCAN puts Cu's and Ag's filled d levels too high, so such a compound's gap is typically 0.8 to 1.5 eV too narrow, and can close."], "structure": {"cell": {"a": 18.102, "b": 3.553, "c": 8.012, "beta": 104.64}, "sites": [["Ag", "2a", 0, 0, 0], ["Ag", "2a", 0.0988, 0, 0.7311], ["Ag", "2a", 0.2973, 0, 0.908], ["Ag", "2a", 0.5508, 0, 0.3697], ["V", "2a", 0.2293, 0, 0.4303], ["V", "2a", 0.4204, 0, 0.6383], ["V", "2a", 0.6772, 0, 0.0944], ["V", "2a", 0.8718, 0, 0.3021], ["O", "2a", 0.1427, 0, 0.4644], ["O", "2a", 0.2005, 0, 0.1529], ["O", "2a", 0.2894, 0, 0.6248], ["O", "2a", 0.3601, 0, 0.3651], ["O", "2a", 0.4278, 0, 0.8517], ["O", "2a", 0.5129, 0, 0.6302], ["O", "2a", 0.5851, 0, 0.104], ["O", "2a", 0.6711, 0, 0.8814], ["O", "2a", 0.7388, 0, 0.3607], ["O", "2a", 0.8125, 0, 0.1024], ["O", "2a", 0.8988, 0, 0.575], ["O", "2a", 0.9586, 0, 0.27]], "relaxed_in": "r²SCAN", "starting_structure": "a calculated one from the Materials Project"}, "values": {"mean_charges_e": {"Ag": 0.79, "V": 2.28, "O": -1.02}, "charges_of_unlike_sites_e": {"O1": -0.95, "O2": -1.14, "O3": -0.95, "O4": -1.17, "O5": -0.96, "O6": -0.97, "O7": -0.97, "O8": -0.96, "O9": -1.17, "O10": -0.99, "O11": -1.12, "O12": -0.94}, "mean_basin_volumes_Å3": {"Ag": 17.9, "V": 6.7, "O": 12.6}}, "ground_state": {"method": "r²SCAN", "program": "our DFT code", "energy_above_hull_meV_per_atom": 0, "magnetic_order": "none"}, "run_times": {"this_property": ["Our DFT code, r²SCAN single point with Bader charges (20 atoms, 192 k-points): 22 s on 16 vCPUs (AMD EPYC)."]}}